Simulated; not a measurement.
{"formula": "Sc2NbGe2", "space_group": "P4/mbm", "property": "orbital make-up of the electronic states", "method": {"name": "r²SCAN, with Löwdin's projections of the states", "program": "our DFT code", "known_error": "In our tests on 61 crystals, our DFT code and VASP agreed within 0.05 eV on a centre and 1 point on a share nine times in ten, but another choice of orbitals often changes a share by 10 to 60% of itself, and typically moves a centre by 0.1 eV, or by 0.3 for an early metal's d and 0.7 for a metal's p."}, "notes": ["Our DFT code projects the states on free atoms' orbitals, made orthogonal by Löwdin's method, and our own script averages over energy, so counts and shares are approximate.", "A shell's centre is the mean energy of the middle 80% of its filled states, over all its element's atoms, and its marks are the means around their 10% and 90% points. Its count includes its share of the bonds, so a formally empty shell has one too.", "Energies are from the Fermi level, and states are counted down to −17 eV. A shell may have gaps between its marks, so its centre is a mean and needn't be a level. Weight in a distant band can pull a mark far out, and the centre too.", "Densities of states are of both spins, and are converged to about 5%, except beside narrow peaks and in dips. Those at the Fermi level are averaged over about 0.1 eV, so beside a steep edge they take in its tail.", "The rest of the states lies in shells that aren't named, such as most elements' outer s, or in no orbital, as between the atoms. Most metals' empty p shells aren't projected on, so their neighbours' counts and shares take in part of that weight.", "The d shell of Sc is wide enough to take in part of the neighbours' states, so its weight in the filled states and at the Fermi level can be too high."], "caution": "The crystal's structure or ground state is in some doubt; see the notes after the results.", "values": {"filled_shells": {"Sc 3d": {"electrons_per_atom": 1.9, "centre_eV": -1.74, "lower_mark_eV": -5.8, "upper_mark_eV": -0.4}, "Nb 4d": {"electrons_per_atom": 4.3, "centre_eV": -1.55, "lower_mark_eV": -4.4, "upper_mark_eV": -0.4}, "Ge 4s": {"electrons_per_atom": 1.3, "centre_eV": -8.8, "lower_mark_eV": -10.3, "upper_mark_eV": -5.8}, "Ge 4p": {"electrons_per_atom": 3.1, "centre_eV": -2.71, "lower_mark_eV": -5.2, "upper_mark_eV": -1.0}}, "states_at_the_fermi_level_per_eV_per_atom": 0.34, "mean_states_per_eV_per_atom_in_ranges_from_the_fermi_level": {"−1.5 to 0 eV": 0.77, "−0.3 to 0 eV": 0.41, "0 to 0.3 eV": 0.44, "0 to 1.5 eV": 0.49}, "shares_at_the_fermi_level_percent": {"Sc 3d": 43, "Nb 4d": 34, "Ge 4p": 13, "the rest": 9}, "states_at_the_fermi_level_per_eV_per_atom_of_its_element": {"Sc 3d": 0.37, "Nb 4d": 0.59, "Ge 4s": 0.003, "Ge 4p": 0.11}}, "structure": {"cell": {"a": 7.007, "c": 3.835}, "sites": [["Sc", "4g", 0.1732, 0.6732, 0], ["Nb", "2b", 0, 0, 0.5], ["Ge", "4h", 0.3688, 0.8688, 0.5]], "relaxed_in": "r²SCAN", "starting_structure": "a calculated one from the Alexandria database"}, "ground_state": {"method": "r²SCAN", "program": "our DFT code", "energy_above_hull_meV_per_atom": 99, "magnetic_order": "antiferromagnetic"}, "notes_on_the_results": {"notes": ["Within 1.5 eV of the Fermi level the density of states, per eV and atom and averaged over about 0.1 eV, is highest (1.13) at −1.00 eV. It stays above half of that from −1.28 to −0.28 eV. Within 1.5 eV of the Fermi level it is lowest (0.25) at +1.15 eV.", "The remaining notes are on the crystal's structure and ground state.", "Only some starts reach its moments, and DFT often gives such a metal moments that the real one lacks, so this one's may not be real."]}, "run_times": {"this_property": ["Our DFT code, r²SCAN single point with density of states (20 atoms, 5×5×5 k-mesh, 900-point k-mesh for the density of states, spin-polarised): 84 s on 16 vCPUs (Intel Xeon)."]}}